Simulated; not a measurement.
{"formula": "As2TeSe2", "space_group": "R3m", "property": "second-order optical susceptibility", "method": {"name": "r²SCAN perturbation theory to third order, for the electrons at low frequency with the ions held, on the structure from r²SCAN+rVV10", "program": "The DFT code, with our own scripts for the figures over directions", "known_error": "In our tests on CdTe, ZnGeP₂, GaAs and ZnO, whose gaps in r²SCAN are under 1.5 eV, the largest entries were 1.2, 1.2, 1.35 and 3.2 times those measured with infrared light (ZnO's by Zu et al., arXiv:2304.14532), and a smaller entry was far rougher."}, "notes": ["The response has local fields but no excitons, and keeps r²SCAN's own gap, which is about 0.7 eV on its k-mesh, though a mesh can miss the band edges.", "d is half of χ⁽²⁾, in Voigt's notation with x along a and z along c. Symmetry, and Kleinman's at low frequency, gives the entries that aren't listed, and all change sign in the inverted crystal.", "A powder's d is Kurtz and Perry's root mean square over orientations, which ignores phase matching. The largest d is a size, without its sign.", "The values leave out spin–orbit coupling.", "The remaining notes are on the crystal's structure and ground state.", "Without spin–orbit coupling, a narrow gap in r²SCAN+rVV10 of a compound of Sb, Te, Hg or Tl can be too wide as well as too narrow.", "With spin–orbit coupling a gap in r²SCAN+rVV10 is usually too narrow, so it needn't be nearer the real one than the gap without."], "structure": {"cell": {"a": 3.866, "c": 28.67}, "sites": [["As", "3a", 0, 0, 0], ["As", "3a", 0, 0, 0.214], ["Te", "3a", 0, 0, 0.3909], ["Se", "3a", 0, 0, 0.6059], ["Se", "3a", 0, 0, 0.8313]], "relaxed_in": "r²SCAN+rVV10", "starting_structure": "a calculated one from the Alexandria database"}, "values": {"powder_d_pm_per_V": 384, "largest_d_with_pump_and_harmonic_polarised_alike_pm_per_V": 538, "light_polarised_for_that_d": "at θ = 65° from z and φ = −30° from x", "d_pm_per_V": {"d22": 395, "d33": 282, "d31": 214}, "refractive_indices_for_light_polarised": {"across c": 6.183, "along c": 4.232}, "miller_ratio_pm_per_V": 0.014}, "ground_state": {"method": "r²SCAN+rVV10", "program": "dft", "energy_above_hull_meV_per_atom": 21, "magnetic_order": "none"}, "notes_on_the_results": {"notes": ["Miller's ratio is the powder's d over the cube of the mean linear susceptibility. The run bounds its own numerical error at 0.58 pm/V in an entry of d."]}, "run_times": {"this_property": ["r²SCAN DFPT Raman tensors and χ⁽²⁾ with their ground state (5 atoms, 6×6×6 k-mesh, 22×22×22 k-mesh for the density and further k-points of its own for the field's response): 13 min on 16 vCPUs (AMD EPYC)."]}}